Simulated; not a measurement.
{"formula": "YIrSi", "space_group": "Pnma", "property": "Raman spectrum", "method": {"name": "harmonic modes at Γ, from force constants by perturbation theory in r²SCAN", "program": "Our DFT code, with our own scripts for the modes and their symmetries", "known_error": "In our tests on 8 metals, half of 23 measured Raman lines were met within 2.1%, but three were 13 to 15% off."}, "notes": ["Only a few kinds of bond are examined in naming a mode's motion, so it may also stretch others.", "The lines' areas aren't calculated.", "The k-points can move a metal's low modes far: in our tests a denser mesh raised one by half in one metal, and made a large imaginary one real in another.", "The values leave out spin–orbit coupling."], "caution": "Some of these results are doubtful; see the notes after them.", "structure": {"cell": {"a": 6.852, "b": 4.222, "c": 7.428}, "sites": [["Y", "4c", 0.0014, 0.25, 0.1877], ["Ir", "4c", 0.1559, 0.25, 0.5665], ["Si", "4c", 0.3002, 0.25, 0.8912]], "relaxed_in": "r²SCAN", "starting_structure": "a calculated one from the Materials Project"}, "values": {"lines_allowed_by_symmetry": 18, "strongest_line_cm-1": null, "strongest_line_percent_of_area": null, "strongest_line_efficiency_1e-9_per_cm_per_sr": null, "total_efficiency_1e-9_per_cm_per_sr": null, "lines": [{"frequency_cm-1": 88, "symmetry": "B3g", "kinetic_energy_and_motion": "Ir 94%"}, {"frequency_cm-1": 93, "symmetry": "Ag", "kinetic_energy_and_motion": "Ir 96%"}, {"frequency_cm-1": 101, "symmetry": "B2g", "kinetic_energy_and_motion": "Ir 98%"}, {"frequency_cm-1": 102, "symmetry": "B1g", "kinetic_energy_and_motion": "Ir 99%"}, {"frequency_cm-1": 112, "symmetry": "Ag", "kinetic_energy_and_motion": "Ir 93%"}, {"frequency_cm-1": 128, "symmetry": "B2g", "kinetic_energy_and_motion": "Ir 85%"}, {"frequency_cm-1": 130, "symmetry": "Ag", "kinetic_energy_and_motion": "Y 95%"}, {"frequency_cm-1": 144, "symmetry": "B1g", "kinetic_energy_and_motion": "Y 89%"}, {"frequency_cm-1": 155, "symmetry": "B2g", "kinetic_energy_and_motion": "Y 75%, Ir 16%"}, {"frequency_cm-1": 163, "symmetry": "Ag", "kinetic_energy_and_motion": "Y 82%"}, {"frequency_cm-1": 178, "symmetry": "B3g", "kinetic_energy_and_motion": "Y 96%"}, {"frequency_cm-1": 200, "symmetry": "B2g", "kinetic_energy_and_motion": "Y 99%"}, {"frequency_cm-1": 261, "symmetry": "Ag", "kinetic_energy_and_motion": "Si 87%; stretches Ir–Si"}, {"frequency_cm-1": 315, "symmetry": "B2g", "kinetic_energy_and_motion": "Si 89%; stretches Ir–Si"}, {"frequency_cm-1": 334, "symmetry": "B3g", "kinetic_energy_and_motion": "Si 97%; stretches Ir–Si"}, {"frequency_cm-1": 342, "symmetry": "Ag", "kinetic_energy_and_motion": "Si 94%; stretches Ir–Si"}, {"frequency_cm-1": 353, "symmetry": "B1g", "kinetic_energy_and_motion": "Si 89%; stretches Ir–Si"}, {"frequency_cm-1": 360, "symmetry": "B2g", "kinetic_energy_and_motion": "Si 97%; stretches Ir–Si"}], "optical_modes_by_where_symmetry_allows_them": {"Raman": "6Ag + 3B1g + 6B2g + 3B3g", "infrared": "5B1u + 2B2u + 5B3u", "neither Raman nor infrared": "3Au"}}, "ground_state": {"method": "r²SCAN", "program": "our DFT code", "energy_above_hull_meV_per_atom": 0, "magnetic_order": "none"}, "notes_on_the_results": {"notes": ["In r²SCAN the crystal has no gap, so any laser would be in resonance.", "A separate calculation of its harmonic spectrum, by frozen waves, found no imaginary mode at its own wavevectors.", "The remaining notes are on the crystal's structure and ground state.", "An estimate puts this formula's other structure higher. It rests on a stored DFT result in ABINIT's r²SCAN, shifted by a fit to the scale of our DFT code's r²SCAN. Only the shift depends on a structure that a learned potential relaxed."]}, "run_times": {"this_property": ["Our DFT code, r²SCAN DFPT Γ-point phonons with their ground state (12 atoms, 400 k-points): 12 min on 16 vCPUs (AMD EPYC)."]}}